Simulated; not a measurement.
{"material": "Sc on GaN(0001)", "family": "contacts to nitride semiconductors", "design": {"semiconductor": "GaN", "face": "(0001)", "contact": "Sc"}, "name": "Sc on GaN(0001)", "semiconductor": "GaN", "semiconductor_face": "(0001)", "contact": "Sc", "contact_structure": "hcp", "contact_space_group": "P6_3/mmc", "spin": "none, so any magnetic order is left out", "terminating_element": null, "segregated_element": null, "method": "Periodic cells of alternating semiconductor and contact, each with two interfaces and its own orientation of the contact, which takes the strain. The learned potential PET-MAD chose each cell's endings and arrangement. Our DFT code then relaxed all but the semiconductor's middle in r²SCAN (PAW, 480 eV). A barrier joins r²SCAN's Fermi level to the bulk's HSE06 band edges through the electrostatic potential in that middle, with spin–orbit coupling in the valence edge. It is the named face's, and the interface energy is the mean of that face's and the opposite one's. The interface energy is against the bulk semiconductor and the strained contact, whose strain energy is the learned potential's, at the chemical potentials given, which are in the middle of any range that is left free, and against the pure element for any added atoms. That with no reservoir has each cell at the potentials that favour it least, of those that the two crystals allow. A relaxation has settled once its forces are under 0.12 eV/Å and the next step promises under 0.03 eV, or once they are under 0.35 eV/Å and two steps have gained under 0.03 eV.", "check_against_measurements": {"summary": "This method failed its comparison with measurements on such contacts. Against published electron barriers of 13 contacts on GaN and AlN, it was 1.16 eV off (root mean square), though studies of n-type and p-type layers differ by more than that among themselves. Within one study, the difference between two contacts was 1.00 eV off, which is worse than the 0.42 eV of predicting none. AlGaN₂, BN, most compounds and interface energies are unchecked. That comparison came before the search was made to favour stoichiometric faces, and a rerun of most of its cases was still worse than predicting none. The calculated gaps of GaN and AlN are 3.15 and 5.61 eV, against a measured 3.43 (Liu et al., MRS Proceedings) and 6.02 (Physical Review B 82, 075208, 2010). So these values are this method's, and aren't known to be a real contact's.", "properties": {}}, "notes": ["on this polar face the barrier is rough, as the potential's slope in the semiconductor's middle is followed in a straight line to the face", "every interface is clean and at 0 K; the search lets the outer 3 to 4 Å of each crystal mix, which for a reactive metal can take up most or all of the contact, as that may be only 11 Å thick", "the search is short and can miss the lowest arrangement, and the barriers have no image lowering or band bending", "the k-mesh is shifted to leave out the zone's centre, so states at a band's very edge aren't sampled; a negative barrier means that the Fermi level lies in the band, and its size is rough", "VASP supplied the band edges' small steps from the k-mesh to the true extrema, and the spin–orbit shift", "in choosing the cells, any more or less N than a stoichiometric face has was priced at whichever end of the semiconductor's range of chemical potentials favours it least", "the search could add or remove outer atoms, so the element that meets the contact needn't be the one that usually ends this face"], "caution": "Some of these results are doubtful; see the notes after them.", "electron_barrier_eV": 1.65, "hole_barrier_eV": 1.5, "hse06_band_gap_eV": 3.15, "interface_energy_J_per_m2": -6.72, "interface_energy_with_no_reservoir_J_per_m2": -5.93, "values_are": "means over the cells", "cells_without_a_result": 0, "barrier_standard_error_eV": 0.27, "barrier_standard_error_is": "from the 0.27 eV by which such a contact's cells usually scatter", "chemical_potentials_against_the_elements_eV": {"Ga": -0.65, "N": -0.65, "Sc": 0.0}, "cells": [{"contact_face": "(0001)", "contact_strains_percent": [-4.2, -4.2], "area_angstrom2": 26.4, "formula": "Ga24N28Sc21", "electron_barrier_eV": 1.65, "hole_barrier_eV": 1.5, "interface_energy_J_per_m2": -6.72, "rough_electron_barrier_at_the_opposite_face_eV": 1.42, "depth_of_the_deepest_atom_whose_bonding_differs_from_the_bulks_angstrom": 5.2, "k_mesh": [6, 6, 1], "largest_force_eV_per_angstrom": 0.071, "relaxation_settled": true, "thickest_mixed_layer_angstrom": 4.5, "contact_atoms": 21, "contact_atoms_over_3.6_angstrom_from_the_semiconductors": 6, "structure_from_the_learned_potential": {"lattice_angstrom": [[0.0, 5.523, 0.0], [-4.783, -2.761, 0.0], [1.59, -0.138, 39.938]], "species": ["Sc", "Sc", "Sc", "N", "N", "N", "Sc", "Sc", "Sc", "N", "Ga", "Sc", "Ga", "Ga", "N", "N", "N", "Ga", "Ga", "Ga", "N", "N", "N", "Ga", "Ga", "Ga", "N", "N", "N", "Ga", "Ga", "Ga", "N", "N", "N", "Ga", "Ga", "Ga", "N", "N", "N", "Ga", "Ga", "Ga", "N", "N", "N", "Ga", "Ga", "Ga", "Ga", "Ga", "Ga", "N", "N", "Sc", "Sc", "N", "N", "N", "Sc", "Sc", "Sc", "N", "Sc", "Sc", "Sc", "Sc", "Sc", "Sc", "Sc", "Sc", "Sc"], "cartesian_positions_angstrom": [[-1.586, 3.82, -16.139], [-4.778, -1.701, -16.057], [-3.176, 1.06, -16.056], [-1.587, 2.011, -14.872], [-4.764, 1.975, -14.817], [-3.193, -0.784, -14.815], [-1.584, 0.022, -13.635], [-3.104, 2.938, -13.606], [-0.072, 2.934, -13.606], [-1.587, 3.801, -12.356], [-1.593, 1.834, -11.542], [-1.59, -0.892, -10.387], [-3.512, 1.877, -9.983], [-4.447, -0.892, -9.985], [-1.593, 4.601, -8.206], [-4.771, -0.922, -8.046], [-3.196, 1.838, -8.044], [-1.592, 2.781, -7.49], [-0.029, -0.01, -7.442], [-3.156, -0.011, -7.441], [-3.178, -0.003, -5.496], [-0.008, -0.003, -5.497], [-1.593, 2.769, -5.524], [-0.002, 1.845, -4.873], [-1.592, -0.926, -4.858], [-3.183, 1.845, -4.873], [0.0, 1.841, -2.917], [-1.594, -0.92, -2.917], [-3.188, 1.841, -2.917], [-3.188, 0.0, -2.277], [0.0, 0.0, -2.277], [-1.594, 2.761, -2.277], [-3.188, 0.0, -0.32], [0.0, 0.0, -0.32], [-1.594, 2.761, -0.32], [0.0, 1.841, 0.32], [-1.594, -0.92, 0.32], [-3.188, 1.841, 0.32], [0.0, 1.841, 2.277], [-1.594, -0.92, 2.277], [-3.188, 1.841, 2.277], [-3.188, 0.0, 2.917], [0.0, 0.0, 2.917], [-1.594, 2.761, 2.917], [-3.186, -0.012, 4.879], [-0.003, -0.002, 4.86], [-1.604, 2.77, 4.879], [-0.006, 1.834, 5.523], [-1.583, -0.914, 5.568], [-3.197, 1.839, 5.525], [-4.79, -0.983, 8.005], [-3.246, 1.866, 8.009], [-1.516, -0.879, 8.102], [-1.655, 1.048, 8.996], [-4.7, 0.8, 8.998], [-3.057, 0.202, 10.408], [-1.349, 2.769, 10.41], [-1.585, 4.604, 11.601], [-4.641, -0.683, 11.837], [-2.91, 1.84, 11.839], [-3.041, 3.764, 12.785], [-1.377, 0.872, 12.844], [-4.711, 1.126, 12.848], [-1.567, 4.616, 14.36], [-3.101, -0.053, 15.622], [-1.594, 2.863, 15.626], [-0.069, 5.484, 15.674], [-4.781, 0.923, 18.371], [-1.595, 0.927, 18.368], [-3.174, 3.694, 18.361], [-1.593, 2.766, 21.043], [-3.173, 0.004, 21.044], [-4.775, 2.771, 21.042]]}, "structure_relaxed_in_r2scan": {"lattice_angstrom": [[0.0, 5.523, 0.0], [-4.783, -2.761, 0.0], [1.607, -0.147, 39.972]], "species": ["Sc", "Sc", "Sc", "N", "N", "N", "Sc", "Sc", "Sc", "N", "Ga", "Sc", "Ga", "Ga", "N", "N", "N", "Ga", "Ga", "Ga", "N", "N", "N", "Ga", "Ga", "Ga", "N", "N", "N", "Ga", "Ga", "Ga", "N", "N", "N", "Ga", "Ga", "Ga", "N", "N", "N", "Ga", "Ga", "Ga", "N", "N", "N", "Ga", "Ga", "Ga", "Ga", "Ga", "Ga", "N", "N", "Sc", "Sc", "N", "N", "N", "Sc", "Sc", "Sc", "N", "Sc", "Sc", "Sc", "Sc", "Sc", "Sc", "Sc", "Sc", "Sc"], "cartesian_positions_angstrom": [[-1.588, 3.83, -16.184], [-4.779, -1.688, -16.093], [-3.177, 1.078, -16.094], [-1.586, 2.028, -14.886], [-4.77, 1.992, -14.82], [-3.19, -0.767, -14.822], [-1.588, 0.053, -13.639], [-3.114, 2.956, -13.621], [-0.062, 2.957, -13.621], [-1.595, 3.822, -12.35], [-1.58, 1.904, -11.526], [-1.596, -0.886, -10.379], [-3.506, 1.894, -9.976], [-4.443, -0.912, -9.973], [-1.591, 4.587, -8.199], [-4.773, -0.942, -8.045], [-3.194, 1.819, -8.047], [-1.591, 2.768, -7.49], [-0.028, -0.028, -7.44], [-3.157, -0.028, -7.442], [-3.179, -0.012, -5.497], [-0.007, -0.013, -5.495], [-1.593, 2.76, -5.522], [-0.003, 1.836, -4.873], [-1.594, -0.934, -4.857], [-3.183, 1.835, -4.872], [0.0, 1.841, -2.917], [-1.594, -0.92, -2.917], [-3.188, 1.841, -2.917], [-3.188, 0.0, -2.277], [0.0, 0.0, -2.277], [-1.594, 2.761, -2.277], [-3.188, 0.0, -0.32], [0.0, 0.0, -0.32], [-1.594, 2.761, -0.32], [0.0, 1.841, 0.32], [-1.594, -0.92, 0.32], [-3.188, 1.841, 0.32], [0.0, 1.841, 2.277], [-1.594, -0.92, 2.277], [-3.188, 1.841, 2.277], [-3.188, 0.0, 2.917], [0.0, 0.0, 2.917], [-1.594, 2.761, 2.917], [-3.181, -0.002, 4.875], [-0.002, -0.002, 4.855], [-1.591, 2.767, 4.874], [0.007, 1.83, 5.512], [-1.584, -0.916, 5.573], [-3.194, 1.85, 5.511], [-4.842, -0.987, 7.991], [-3.27, 1.817, 7.991], [-1.584, -0.921, 8.104], [-1.676, 1.072, 9.005], [-4.686, 0.766, 9.006], [-3.054, 0.188, 10.411], [-1.359, 2.775, 10.412], [-1.6, 4.593, 11.642], [-4.654, -0.69, 11.843], [-2.919, 1.828, 11.841], [-3.056, 3.752, 12.813], [-1.397, 0.884, 12.857], [-4.71, 1.101, 12.858], [-1.565, 4.611, 14.406], [-3.083, -0.026, 15.663], [-1.562, 2.858, 15.665], [-0.046, 5.493, 15.696], [-4.749, 0.927, 18.424], [-1.57, 0.945, 18.409], [-3.164, 3.696, 18.409], [-1.584, 2.764, 21.013], [-3.164, 0.01, 21.014], [-4.763, 2.779, 21.016]]}}], "notes_on_the_results": {"notes": ["in cell 1 one or more of the contact's atoms have at least four N neighbours, as in their nitride, which the mixed layer's thickness can miss; the barrier is that of this reacted interface", "in cell 1 the two interfaces together hold much more N than the semiconductor's formula gives, as the search could add and remove atoms; a real contact with less N to draw on could have another barrier", "in its cell the two crystals have mixed, so the interface isn't abrupt: the barrier there is that of the mixed layer found, and not of the contact's own crystal and face, and the interface energy includes the heat of that reaction, as far as this thin cell and short search let it go", "the search could add or remove atoms at the chemical potentials given, as if from a reservoir, and the interface energy includes what that gained; had the two crystals been their only source, with pure elements left over, the same cells would give −5.93 J/m², or less if those elements reacted in turn"]}, "run_times": ["structure search with the learned potential PET-MAD, 3 runs (73 to 170 atoms): 493 to 893 s each on 16 vCPUs (AMD EPYC).", "r²SCAN relaxation in our DFT code (73 atoms): 124 s on 16 vCPUs (AMD EPYC).", "r²SCAN single point in our DFT code (73 atoms): 252 s on 16 vCPUs (AMD EPYC)."]}